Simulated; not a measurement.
{"formula": "C10H10Br2CdN2", "space_group": "Pnnm", "property": "relaxed structure and formation energy", "method": {"name": "r²SCAN+rVV10", "program": "dft", "known_error": "On molecular and organic crystals with hydrogen in our tests, none with a Hubbard U, it put 14 formation energies 0.1 eV per atom below their measured enthalpies, and made volumes 5% too small, on average. Its competing phases and elements may have used any of our builds. Put on one zero, their energies agreed within 0.13 meV per atom in nine of ten, but about one magnetic run in fifty ended in another state."}, "notes": ["The hull is built from a list of measured and predicted phases of these elements, in the same method. Most of those were relaxed by a learned potential and then loosely by DFT, which in a few left the potential's cell as it was.", "The formation energy leaves out zero-point energy, which matters with so much hydrogen.", "An organic compound can lie far above the hull and still keep, since its bonds change only over high barriers.", "The groups are judged by their atoms' distances, and leave out bonds to metals.", "A label such as H1 counts that element's sites, in the structure's order.", "The formation energy is relative to N₂ molecules, H₂ molecules, hcp Cd, graphite and solid Br₂.", "Our list of phases has no other structure of this formula, so none was compared.", "The gap in r²SCAN+rVV10 is typically 20 to 30% too narrow, by our tests."], "values": {"formation_energy_eV_per_atom": -0.143, "energy_above_hull_meV_per_atom": 186, "cohesive_energy_eV_per_atom": 4.72, "band_gap_eV": 3.15, "gap_is_direct": false, "least_direct_gap_eV": 3.55, "density_g_per_cm3": 2.37, "volume_Å3_per_atom": 12.04, "magnetic_order": "none", "covalent_groups_of_non_metals_per_formula_unit": {"C5H5N": 2}, "dimensions_of_bonding": 1, "is_polar": false, "nearest_neighbours_Å": {"H–C": 1.08, "N–C": 1.34, "N–Cd": 2.32, "Cd–Br": 2.8}, "neighbours": {"N": "2 C at 1.34 Å (119° apart) and 1 Cd at 2.32 Å", "H1, H2, H3, H4 and H5": "1 C at 1.08 Å", "Cd": "2 N at 2.32 Å (180° apart) and 4 Br at 2.80 Å [CdN₂Br₄ octahedron]", "C1 and C3": "1 H at 1.08 Å, 1 N at 1.34 Å and 1 C at 1.39 Å (N–C–C 122°)", "C2, C4 and C5": "1 H at 1.08 Å and 2 C at 1.39 Å (C–C–C 118 to 119°)", "Br": "2 Cd at 2.80 Å (88° apart)"}, "shortest_distances_of_other_pairs_Å": {"Cd–Cd": 3.9}, "lowest_mixture_of_other_formulas": [{"formula": "Cd(NH3)2Br2", "space_group": "C2/m", "share_of_atoms": 0.44, "formation_energy_eV_per_atom": -0.63, "structure_is_by_analogy": true}, {"formula": "C", "share_of_atoms": 0.36}, {"formula": "CH4", "space_group": "I-43m", "share_of_atoms": 0.2, "formation_energy_eV_per_atom": -0.258, "structure_is_from": "the Materials Project"}], "energy_above_that_mixture_meV_per_atom": 186}, "structure": {"cell": {"a": 8.423, "b": 18.339, "c": 3.899}, "sites": [["N", "4g", 0.1809, 0.0956, 0], ["H", "4g", -0.001, 0.1701, 0], ["H", "4g", 0.1808, 0.2789, 0], ["H", "4g", 0.3741, 0.0273, 0], ["H", "4g", 0.4272, 0.8717, 0], ["H", "4g", 0.4718, 0.2574, 0], ["Cd", "2a", 0, 0, 0], ["C", "4g", 0.1271, 0.1642, 0], ["C", "4g", 0.2278, 0.2239, 0], ["C", "4g", 0.3375, 0.0839, 0], ["C", "4g", 0.3905, 0.2117, 0], ["C", "4g", 0.4469, 0.1405, 0], ["Br", "4g", 0.3202, 0.4281, 0]], "relaxed_in": "r²SCAN+rVV10", "before_relaxation": {"source": "a measured one from the Crystallography Open Database", "space_group": "Pnnm", "cell": {"a": 8.649, "b": 18.159, "c": 3.918}, "sites": [["N", "4g", 0.1876, 0.0914, 0], ["H", "4g", 0.0367, 0.1732, 0], ["H", "4g", 0.2191, 0.2691, 0], ["H", "4g", 0.3705, 0.026, 0], ["H", "4g", 0.4444, 0.8829, 0], ["H", "4g", 0.4829, 0.2395, 0], ["Cd", "2a", 0, 0, 0], ["C", "4g", 0.1471, 0.1609, 0], ["C", "4g", 0.2531, 0.2176, 0], ["C", "4g", 0.3369, 0.0775, 0], ["C", "4g", 0.4044, 0.2005, 0], ["C", "4g", 0.4458, 0.1305, 0], ["Br", "4g", 0.3393, 0.4245, 0]]}}, "measured": ["Measured at an unlisted temperature: a = 8.649 Å, b = 18.159 Å and c = 3.918 Å (Hu et al., CrystEngComm, 2003; COD 7216316). The relaxed volume is 2.1% smaller. In the measured cell, the relaxed fractional coordinates put every atom but H within 0.25 Å of its measured place, and every H within 0.38 Å. A measured place of H is often rough, above all where it was found with X-rays, which hardly see H and put it too near the atom that it is bonded to."], "notes_on_the_results": {"notes": ["DFT reaches this structure both by itself and after a learned potential has taken the relaxation's first steps. No distortion of lower symmetry was looked for, except any that an order of spins or orbitals brings, so the crystal may be unstable against one.", "Through its 2 N and 4 Br, Cd shares edges with 2 Cd. That count leaves out C.", "The strongest bonds, judged by their lengths, form chains, and the shortest contact between those is H–H at 2.35 Å. Between atoms other than H it is C–C at 3.60 Å.", "No moments survive from a start with parallel spins.", "The band gap is indirect, from the zone-boundary point k = (0.5, 0, 0) to the zone-boundary point k = (0.5, 0.5, 0.5). The least direct gap lies at a point near k = (0.13, 0.07, 0.47). Here k is in the reciprocal axes of the conventional cell."]}, "run_times": {"relaxation_and_ground_state": ["The learned potential PET-MAD, first guess at the structure, which DFT may not use (50 atoms): 27 s on 4 vCPUs (Intel Xeon).", "r²SCAN+rVV10 single point, 2 runs (50 atoms, 16 k-points, spin-polarised): 11 to 14 s each on 16 vCPUs (AMD EPYC).", "r²SCAN+rVV10 relaxation, 4 runs (50 atoms): from 15 s (12 k-points, 7 steps) to 27 s (16 k-points, 10 steps) on 16 vCPUs (AMD EPYC), summing to 79 s.", "r²SCAN+rVV10 single point with band energies, 6 runs (50 atoms, 16 k-points): from 9 s (bands at 24 k-points) to 23 s (bands at 42 k-points) on 16 vCPUs (AMD EPYC), summing to 79 s.", "Together these used 51 vCPU-minutes."]}}